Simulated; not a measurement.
{"formula": "TlBr", "space_group": "Pm-3m", "property": "an insulator's band gap by Slater's half-occupation idea, a semilocal stand-in for GW", "method": {"name": "the DFT-1/2 method, starting from the crystal as relaxed in r²SCAN+rVV10", "program": "VASP 6.6.1; Quantum ESPRESSO 7.5 for the free atoms' tabulated potentials", "run_in": "PBEsol-1/2", "in_general": "Ferreira, Marques and Teles's method (2008) adds to PBEsol the change in an atom's potential on losing half an electron, cut off to give the widest gap. It is self-consistent, without spin–orbit coupling. Against Tran and Blaha's measured gaps (2017), ours average 0.3 eV too wide for 32 semiconductors (at worst 1.0), and too narrow for five wide-gap oxides (0.5), seven wide-gap halides (1.0), and copper(I) oxide and halides (0.9). Quantum ESPRESSO's atomic code gives that change in the potential, and VASP the levels. Our own scripts trim the change, add it to the PAW data, choose the shells and radii, and find the band edges.", "caveats": ["Its base functional and its rule for d shells were kept here partly because the alternatives overshot measured gaps further, and this crystal may have been among those compared."]}, "values": {"band_gap_in_PBEsol-1/2_in_eV": 3.46, "excess_of_the_least_direct_gap_over_the_band_gap_in_PBEsol-1/2_in_eV": 0}, "structure": {"cell": {"a": 3.946}, "sites": [["Tl", "1a", 0, 0, 0], ["Br", "1b", 0.5, 0.5, 0.5]], "relaxed_in": "r²SCAN+rVV10", "starting_structure": "a measured one from the Crystallography Open Database"}, "notes_on_the_results": {"notes": ["Band gap in PBEsol-1/2, by VASP, on the structure that r²SCAN+rVV10 gave: 3.46 eV, direct, at X.", "In plain PBEsol, the valence top's projection on the atoms' orbitals is 60% Br p and 40% Tl s. Half an electron was taken from each of Br 4p and Tl 6s.", "The radii were scanned on a coarser k-mesh, where plain PBEsol gives a gap of 1.67 eV. With Br 4p's potential cut off at 1.64, 1.92 and 2.25 Å, the gap is 3.27, 3.46 and 3.30 eV, against 2.02 without it, so 1.94 Å was taken, at the peak of a curve through those. With Tl 6s's potential cut off at 1.22, 1.42 and 1.67 Å, the gap is 3.35, 3.46 and 3.35 eV, against 2.96 without it, so 1.42 Å was taken.", "With the correction, the projection is 55% Br p and 45% Tl s at the valence top, and 78% Tl p and 19% Br s at the conduction bottom. Spin–orbit coupling, which is left out, would lower a bottom of Tl p and narrow the gap.", "Band gap in r²SCAN+rVV10 itself, by our DFT code in the ground state: 2.18 eV, direct, at X."]}, "run_times": {"this_calculation": ["VASP, PBEsol-1/2 ground state and band-edge search, with the coarser runs that choose the correction (2 atoms, 128 k-points): 74 s on 16 vCPUs (AMD EPYC)."]}}